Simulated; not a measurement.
{"formula": "AgIn3P2Se2", "space_group": "P-4m2", "property": "point defect", "of": {"defect": "In on Ag's site"}, "method": {"name": "r²SCAN+rVV10 supercell at one k-point, searched from several starting structures in PBEsol, corrected for its size, and set against HSE06's band edges", "program": "VASP 6.6.1, with our DFT code for the band edges and the permittivity, and pydefect 0.10.1 for the correction"}, "notes": ["Only the nearest neighbours are listed, so longer bonds may be left out.", "The remaining notes are on the crystal's structure and ground state.", "r²SCAN+rVV10 puts Cu's and Ag's filled d levels too high, so such a compound's gap is typically 0.6 to 1.1 eV too narrow, and can close."], "caution": "Some of these results are doubtful; see the notes after them.", "values": {"host_band_gap_eV": 0.94, "stable_charges": [2, 1, 0], "further_charges_may_be_stable": true, "transition_levels": [{"charges": "+2/+1", "above_valence_band_eV": 0.9, "below_conduction_band_eV": 0.04, "kind": "shallow donor"}, {"charges": "+1/0", "above_valence_band_eV": 0.93, "below_conduction_band_eV": 0.01, "kind": "shallow donor"}], "formation_energy_with_fermi_level_at_valence_band_top_eV": {"+2": -0.89, "+1": 0.01, "0": 0.94}, "formation_energy_with_fermi_level_in_mid_gap_eV": 0.05, "growth_for_these_energies": {"favours_the_defect": "most", "chemical_potentials_from_elements_at_0_K_eV": {"In": -0.64, "Ag": 0.0}, "in_equilibrium_with": ["the phases into which the crystal would decompose, in its place", "elemental Ag", "solid AgP₂ from the Materials Project", "solid InP from the Materials Project"]}}, "structure": {"cell": {"a": 4.175, "c": 12.172}, "sites": [["Ag", "1a", 0, 0, 0], ["In", "1d", 0, 0, 0.5], ["In", "2f", 0.5, 0.5, 0.2597], ["P", "2g", 0, 0.5, 0.3795], ["Se", "2g", 0, 0.5, 0.8686]], "relaxed_in": "r²SCAN+rVV10", "starting_structure": "a calculated one, made by putting other elements into a structure from the Materials Project or the Crystallography Open Database and relaxing it with the learned potential PET-OMat"}, "ground_state": {"method": "r²SCAN+rVV10", "program": "our DFT code", "energy_above_hull_meV_per_atom": 12, "magnetic_order": "none"}, "notes_on_the_results": {"notes": ["Charges from +2 to 0 were calculated, in a supercell of 64 atoms whose images lie 11.8 Å apart. There, at one mean-value k-point, away from Γ, VASP relaxed ten defect structures with PBEsol, and then, with r²SCAN+rVV10, the best at each charge that the defect held. A relaxation stops, often at its first step in the second functional, once it is predicted to gain under 4 meV more in the first or 8 meV in the second, and that gain is counted. One that runs out of steps may have up to 50 meV left. The size correction (after Kumagai and Oba) uses a static permittivity of 10.3 to 11.2 by axis, from our DFT code's perturbation theory with r²SCAN. That functional gives this crystal a direct gap of only 0.47 eV, so the permittivity is a rough one, from a coarse k-mesh that avoids the points of high symmetry.", "Aligned by the mean electrostatic potential, HSE06's valence-band top lies 0.33 eV below r²SCAN+rVV10's, and its conduction-band bottom 0.18 eV above r²SCAN+rVV10's, whose gap is 0.42 eV with the supercell's settings. Unless it is said below, a deep level stays put while those edges move, so its depth changes by that edge's shift.", "The level (+2/+1) is shallow: no deeper state of its electron was found by a search that began in PBEsol, and a hydrogen-like model with a calculated band mass of 0.091 free-electron masses binds it by roughly 0.042 eV. The level (+1/0) is shallow: no deeper state of its electron was found by a search that began in PBEsol, and a hydrogen-like model with a calculated band mass of 0.091 free-electron masses binds it by roughly 0.01 eV.", "At a charge of +2, it has 4 Se at 2.61 Å, where Ag had 4 Se at 2.63 Å.", "These energies put the crystal 12 meV per atom above its competing phases of other formulas, which is within the functional's error, so it is taken as level with them, which narrows the chemical potentials' range or fixes them.", "No run was made at a negative charge, since the search stops where PBEsol shows no level of the defect's own for more electrons, so such a state isn't ruled out.", "With the Fermi level less than 0.45 eV above the valence-band top its energy is below zero, so it would form until it had pushed the Fermi level back."], "on_the_method": {"known_error": "This sort of defect wasn't checked systematically, but donors' levels deeper than 0.1 eV were 0.4 eV from measured ones on average, and anion vacancies' 0.6 eV; formation energies were 0.5 eV off for Schottky and Frenkel pairs, nearly all in halides, and a like calculation of neutral oxygen vacancies was 0.8 eV off."}}, "run_times": {"this_property": ["Our DFT code, r²SCAN single point, 2 runs (8 atoms): 8 s (50 k-points) and 14 s (243 k-points) on 4 vCPUs (AMD EPYC).", "Our DFT code, r²SCAN single point with band energies, 2 runs (8 atoms, 128 k-points): 12 s (bands at 3 k-points) and 20 s (bands at 78 k-points) on 4 vCPUs (AMD EPYC).", "Our DFT code, HSE06 single point, 2 runs (8 atoms, 147 k-points): 49 to 68 s each on 16 vCPUs (AMD EPYC).", "Our DFT code, r²SCAN single point with band energies (8 atoms, 147 k-points, bands at 4 k-points): 12 s on 4 vCPUs (AMD EPYC).", "Our DFT code, r²SCAN DFPT permittivity and Born charges with their ground state (8 atoms, 36 k-points): 3.8 min on 4 vCPUs (AMD EPYC).", "Our DFT code, r²SCAN DFPT Γ-point phonons with their ground state (8 atoms, 36 k-points): 12 min on 4 vCPUs (AMD EPYC).", "pydefect, finite-size charge corrections, 7 runs: 2 to 4 s each on 4 vCPUs (AMD EPYC), summing to 20 s.", "Its runs, timed or not, include those on the perfect crystal, and any on an element, but not those behind its hull of competing phases."]}}